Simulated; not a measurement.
{"step": "Hf(MeCp)2(NH)* → Hf(MeCp)2* + NH*", "abbreviations": {"MeCp": "methylcyclopentadienyl, C6H7"}, "face": "HfN(100)", "about": "Part of a network of reactions for the thermal atomic layer deposition of HfN on itself. The slab was cut from the crystal at rev-vdW-DF2's lattice (a = 4.529 Å), and is 6.9 Å thick, with its lowest 50% of atoms held and Hf and N outermost. In rev-vdW-DF2 it had the lowest surface energy of 6 endings with the film's own formula, of 6 low-index faces that aren't polar, each in its smallest cell. In rev-vdW-DF2's tests of this slab with Cl, CO and an adatom, a finer k-mesh than the energies' moved an energy of adsorption by up to 0.02 eV (1.1%), a wider cell (where the site was the same) by 0.01 eV (0.6%), and more held layers by 0.07 eV (3.0%), where the percentages are of those energies' mean size. Its low work function can bring the program's warning of density in the vacuum, but 7.5 Å more vacuum moved the energies of NH₃, NH₂ and Br by at most 0.001 eV (0.1% of their binding). Vibrations are taken on a rigid slab, so by the reduced mass the stretch of a bond to one of its N, other than H's, can be a quarter or more too low.", "method": "Plane-wave PAW DFT in our DFT code. rev-vdW-DF2 made the structures and vibrations, from starts that learned potentials proposed, and r²SCAN+rVV10, optB88-vdW and RPBE are single points on those structures. optB88-vdW is close kin to rev-vdW-DF2, so their agreement shows little, and RPBE has no dispersion, so it binds large fragments too weakly. A star marks what is adsorbed. Each fragment is alone in its cell on a clean face, where a film that grows is crowded and rough. Energies are electronic, with no zero-point energy unless they say so. The slab is Hf60N60, with its lowest 60 atoms held, in a cell of 1.54 nm² by 27.5 Å, with a dipole correction. Its k-mesh is 2×2 shifted for structures and 3×3 shifted for energies, which are extrapolated from a Gaussian smearing of 0.2 eV. Each energy had a search for lower electronic states. rev-vdW-DF2's also tested for a magnet, and the other methods have spin only where it found one. Wavenumbers are with the slab held still, so by the reduced mass the stretch of a bond to one of its atoms is too low, by up to about half where that atom is much the lighter. Reactants and products are each at their lowest found, and apart, from runs that aren't among those timed here. Atoms count as bonded within 1.22 times the sum of their covalent radii plus 0.1 Å, and hollows of different stacking aren't told apart.", "search": "The learned potential PET-MAD began 18 scans and 40 guesses with the bonds half made, and refined the lowest, which it also tried at 24 other places. Another learned potential climbed from 32 copies of the lowest tops. A second search began from a low pose of Hf(MeCp)2(NH)* that DFT had relaxed, and DFT also tried pulling that apart. DFT tried 4 of the lowest paths, and a lower one may exist. Moves between sites and conformers are taken to be faster than the step. One calculator jumped between all these structures, which is the likely cause of any warning on its trajectory's energy.", "known_errors": ["Against 15 barriers of small molecules on Ru, Rh, Ir and NiAl, derived from measurements (three are those of functionals that match molecular beams, one of them RPBE), the mean absolute error was 0.41 eV (46% of the mean size) in rev-vdW-DF2, 0.50 (55%) in r²SCAN+rVV10, 0.35 (39%) in optB88-vdW and 0.16 (18%) in RPBE. On average rev-vdW-DF2 put the 7 from the gas 0.56 eV (77%) too low, the 5 splittings on the surface 0.29 eV (31%) too low and the 3 recombinations 0.28 eV (22%) too high. In rev-vdW-DF2, 29 differences between them of over 0.2 eV (0.87 on average) were 58% off, and 86% had the right sign. So rev-vdW-DF2 missed our pass mark (0.2 eV and 25%, with differences under 50% off and 85% right in sign). RPBE met it. Trends between faces are barely tested. No measured case had a halogen, a precursor or a large ligand, or was on Mo or a silicide.", "In all 26 whole reactions that were checked against tabulated enthalpies (of metal halides, carbonyls and RuO₄), all four methods put the way from the gaseous precursor to the film too far uphill, by a mean 1.6 to 1.9 eV a molecule (47% to 57% of the mean size). Their spread doesn't show this error, and how it's shared among the steps is unknown.", "A random 162 steps were searched again on PET-MAD alone, about three times as hard and from another seed. In rev-vdW-DF2 its top was over 0.1 eV lower (about 14% of a typical barrier) in 24, and that much higher in 11. Only 10 of the lower ones were converged saddles that lead to the products, and those were at most 0.5 eV lower.", "As a test of the program alone, VASP made r²SCAN+rVV10 single points on the same structures for 1099 steps of smaller fragments without spin. Its barriers differed from our DFT code's by a mean 0.004 eV (0.6% of their mean size), and by at most 0.03."], "outcome": "The top is a saddle that was converged on DFT's forces, with a negative curvature along its mode. DFT relaxations from its two sides gave the structures before and after it. Those could stop at 0.05 eV/Å, so either may be a shelf and no true minimum.", "top_above_the_reactants_eV": {"rev-vdW-DF2": 2.18, "r²SCAN+rVV10": 2.28, "optB88-vdW": 2.2, "RPBE": 1.95, "range": "0.33 eV, 15% of their mean size (0.10 eV without RPBE)"}, "reaction_energy_eV": {"rev-vdW-DF2": 1.71, "r²SCAN+rVV10": 1.7, "optB88-vdW": 1.68, "RPBE": 1.11, "range": "0.60 eV, 39% of their mean size (0.03 eV without RPBE)", "signs": "agree"}, "rates": {"about": "By transition-state theory, at kT/h over the highest in free energy of the top and the two sides, with no tunnelling, diffusion or count of equivalent paths. Where two fragments meet, a constant is per site, and is to be multiplied by both coverages. The adsorbate's atoms vibrate harmonically on a rigid slab, with imaginary modes and those under 50 cm⁻¹ raised to that, which understates the entropy of what is loosely bound.", "°C": [200, 300, 400], "forward": {"rev-vdW-DF2_zero_point_change_to_the_top_eV": 0.06, "rev-vdW-DF2_prefactor_over_the_top_at_300_°C_per_s": "1.2e+13", "log10_rate_constant_per_s": {"rev-vdW-DF2": [-10.8, -6.6, -3.7], "r²SCAN+rVV10": [-11.9, -7.5, -4.5], "optB88-vdW": [-11.0, -6.8, -3.8], "RPBE": [-8.4, -4.6, -2.0], "range": [3.5, 2.9, 2.5], "range_without_RPBE": [1.1, 0.9, 0.8]}}, "backward": {"rev-vdW-DF2_zero_point_change_to_the_top_eV": -0.02, "rev-vdW-DF2_prefactor_over_the_top_at_300_°C_per_s": "2.9e+12", "log10_rate_constant_per_s": {"rev-vdW-DF2": [7.6, 8.5, 9.0], "r²SCAN+rVV10": [6.4, 7.4, 8.2], "optB88-vdW": [7.1, 8.0, 8.7], "RPBE": [3.7, 5.2, 6.3], "range": [3.9, 3.3, 2.7], "range_without_RPBE": [1.2, 1.1, 0.8]}}}, "in_rev-vdW-DF2": {"apart": {"Hf(MeCp)2(NH)*": "Hf to 4 Hf and 1 N; C to 1 Hf (×3); N to 1 Hf", "Hf(MeCp)2*": "Hf to 4 Hf and 1 N; C to 1 Hf (×2); H to 1 Hf (×2)", "NH*": "N to 1 Hf"}, "along_the_path": {"before": {"eV_against_the_top_on_the_structures_mesh": -1.75, "parting_Hf1–N28_Å": 2.09, "bonded": "Hf to 4 Hf and 1 N; C to 1 Hf (×2); H to 1 Hf (×2); N to 1 Hf"}, "top": {"eV_against_the_top_on_the_structures_mesh": 0.0, "parting_Hf1–N28_Å": 3.26, "bonded": "Hf to 4 Hf and 1 N; C to 1 Hf (×2); H to 1 Hf (×2); N to 2 Hf"}, "after": {"eV_against_the_top_on_the_structures_mesh": -0.26, "parting_Hf1–N28_Å": 4.01, "bonded": "Hf to 4 Hf and 1 N; C to 1 Hf (×2); H to 1 Hf (×2); N to 2 Hf"}}, "at_the_top": {"bonds_to_the_slab_Å": {"Hf1–N(s)": [2.33], "Hf1–Hf(s)": [3.31, 3.33, 3.39, 3.55], "C9–Hf(s)": [2.67], "H10–Hf(s)": [2.23], "C20–Hf(s)": [2.56], "H21–Hf(s)": [2.28], "N28–Hf(s)": [2.08, 2.41]}, "own_bonds_Å": {"Hf1–C6": 2.5, "C2–C6": 1.5, "Hf1–C7": 2.56, "C6–C7": 1.42, "Hf1–C9": 2.59, "C7–C9": 1.42, "Hf1–C11": 2.54, "C9–C11": 1.43, "Hf1–C13": 2.51, "C6–C13": 1.44, "C11–C13": 1.42, "Hf1–C19": 2.51, "C15–C19": 1.49, "Hf1–C20": 2.36, "C19–C20": 1.46, "Hf1–C22": 2.41, "C20–C22": 1.48, "Hf1–C24": 2.54, "C22–C24": 1.42, "Hf1–C26": 2.61, "C19–C26": 1.4, "C24–C26": 1.42}, "bader_charge_e": -1.0, "bader_charges_e": {"Hf1": 1.61, "C2": 0.05, "C6": -0.14, "C7": -0.16, "C9": -0.28, "C11": -0.16, "C13": -0.14, "C15": 0.02, "C19": -0.12, "C20": -0.43, "C22": -0.23, "C24": -0.13, "C26": -0.1, "N28": -1.35}, "work_function_eV": {"clean": 2.87, "with_it": 2.71}, "d_band_centre_of_the_bonded_atoms_when_clean_eV": 1.44, "largest_move_of_a_slab_atom_Å": 0.27, "wavenumbers_cm-1": "145i 49 54 62 78 81 96 103 125 130 136 171 177 192 226 242 256 281 288 303 314 332 350 518 561 572 580 581 587 617 621 690 739 753 775 799 817 822 825 855 874 890 929 933 941 971 973 1002 1014 1017 1027 1039 1052 1056 1149 1204 1212 1229 1283 1330 1337 1350 1358 1364 1384 1389 1414 1431 1435 1445 1468 1481 2888 2901 2920 2930 2953 2990 2999 3023 3117 3120 3127 3136 3140 3156 3263", "structure_Å": "Hf1 0.00 0.00 2.46; C2 1.87 1.55 5.07; H3 2.85 1.56 5.59; H4 1.09 1.56 5.84; H5 1.78 2.47 4.49; C6 1.76 0.33 4.20; C7 2.50 0.11 3.01; H8 3.15 0.84 2.52; C9 2.28 -1.22 2.57; H10 2.95 -1.79 1.90; C11 1.39 -1.85 3.49; H12 1.08 -2.89 3.45; C13 1.12 -0.91 4.51; H14 0.54 -1.10 5.41; C15 -1.69 3.00 3.62; H16 -2.73 3.37 3.68; H17 -1.16 3.35 4.52; H18 -1.18 3.45 2.76; C19 -1.68 1.51 3.54; C20 -2.24 0.74 2.42; H21 -3.06 1.21 1.85; C22 -2.28 -0.67 2.84; H23 -2.88 -1.44 2.36; C24 -1.75 -0.71 4.15; H25 -1.62 -1.62 4.74; C26 -1.41 0.60 4.57; H27 -0.97 0.86 5.52; N28 0.90 3.05 1.74; H29 1.72 3.25 2.34; Hf(s) -1.87 1.04 -0.09; Hf(s) 1.31 1.87 0.06; Hf(s) -1.03 -2.09 0.00; Hf(s) 2.09 -1.30 -0.10; N(s) 0.14 -0.08 0.13; Hf(s) 0.53 4.77 0.09"}}, "notes": ["Whatever has over nine atoms other than H is in a wider cell than the rest. Each energy is taken against its own cell's clean slab."], "doubts": ["Some of these results are doubtful; see the notes after them."], "notes_on_the_results": {"doubts": ["Hf(MeCp)2(NH)* has a ring that lies on the slab, and holds its Hf by only one carbon, so it's well on the way to splitting."]}, "run_times": ["a search for a fragment's poses with the learned potential PET-MAD (149 atoms): 1,401 s on 16 vCPUs (Intel Xeon).", "a search for a step's saddles with the learned potential PET-MAD, 2 runs (149 atoms): 1,230 to 1,320 s each on 16 vCPUs (AMD EPYC).", "rev-vdW-DF2 search for a saddle and its ends in our DFT code, with the learned potential PET-MAD choosing the steps, 4 runs (149 atoms): 1,514 to 7,914 s each on 16 vCPUs (AMD EPYC, Intel Xeon).", "rev-vdW-DF2 relaxation of a slab in our DFT code (120 atoms): 125 s on 16 vCPUs (AMD EPYC).", "a run of our DFT code that needed more memory, 2 runs (120 to 149 atoms): 267 to 345 s each on 16 vCPUs (AMD EPYC).", "rev-vdW-DF2 single point on a slab in our DFT code, with a search for lower electronic states, 2 runs (120 to 149 atoms): 636 to 1,102 s each on 32 vCPUs (AMD EPYC, Intel Xeon).", "r²SCAN+rVV10 single point on a slab in our DFT code, with a search for lower electronic states, 2 runs (120 to 149 atoms): 619 to 994 s each on 16 vCPUs (AMD EPYC, Intel Xeon).", "optB88-vdW single point on a slab in our DFT code, with a search for lower electronic states, 2 runs (120 to 149 atoms): 265 to 323 s each on 16 vCPUs (AMD EPYC, Intel Xeon).", "RPBE single point on a slab in our DFT code, with a search for lower electronic states, 2 runs (120 to 149 atoms): 205 to 226 s each on 16 vCPUs (AMD EPYC, Intel Xeon).", "rev-vdW-DF2 single point on a slab in our DFT code, with a search for lower electronic states (120 atoms): 122 s on 16 vCPUs (AMD EPYC).", "searches for saddles and their ends with a learned potential, and not DFT (149 atoms): 34 s on one shared H100.", "rev-vdW-DF2 force constants of an adsorbate by finite differences in our DFT code, 5 runs (149 atoms): 1,714 to 4,070 s each on 16 vCPUs (AMD EPYC, Intel Xeon)."]}